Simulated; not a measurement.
{"formula": "YSc2MgAu4", "space_group": "R-3m", "property": "Bader charges", "method": {"name": "r²SCAN, with Bader's analysis of the density", "program": "our DFT code", "known_error": "In our tests on over 100 crystals, our DFT code's and VASP's mean charges of an element differed by 0.01 e in the median, and by about 0.3 e at most, in perchlorates, where our DFT code's match a calculation with all the electrons."}, "notes": ["A Bader charge is not an oxidation state: in a salt it's usually smaller, and in an alloy it also counts how the atoms share the space.", "Our own script averages the atoms' charges, and gives any maximum of the density on a bond between two like atoms of a non-metal or metalloid to those atoms.", "Electrons between the atoms, as in an electride, count as an atom's unless the density has a maximum there.", "The values leave out spin–orbit coupling."], "values": {"mean_charges_e": {"Y": 1.78, "Sc": 1.64, "Mg": 1.6, "Au": -1.66}, "mean_basin_volumes_Å3": {"Y": 15.1, "Sc": 11.2, "Mg": 5.9, "Au": 29.1}}, "structure": {"cell": {"a": 4.743, "c": 24.624}, "sites": [["Y", "3a", 0, 0, 0], ["Sc", "6c", 0, 0, 0.2431], ["Mg", "3b", 0, 0, 0.5], ["Au", "6c", 0, 0, 0.1236], ["Au", "6c", 0, 0, 0.3881]], "relaxed_in": "r²SCAN", "starting_structure": "a calculated one from the Alexandria database"}, "ground_state": {"method": "r²SCAN", "program": "our DFT code", "energy_above_hull_meV_per_atom": 31, "magnetic_order": "none"}, "run_times": {"this_property": ["Our DFT code, r²SCAN single point with Bader charges (8 atoms, 578 k-points): 22 s on 4 vCPUs (AMD EPYC)."]}}